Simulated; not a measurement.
{"material": "amorphous Sn₀.₆Ta₀.₄O₂.₂ on GaN", "family": "amorphous insulators on GaN and silicon carbide", "design": {"channel": "GaN", "host": "Sn", "guest": "Ta", "share": 0.4, "nitrogen": 0}, "what": "one periodic stack of amorphous Sn₀.₆Ta₀.₄O₂.₂ and GaN(0001), with two interfaces", "formula": "Ga120Sn21Ta14H18N120O86", "method": "Quenched from the melt with the learned potential PET-MAD, and partly relaxed in r²SCAN with the channel's inner planes held. The barriers use this stack's line-up, HSE06 edges for the channel, and dielectric-dependent PBE0 edges for the vibrating glass. The channel is two mirrored halves, whose backs are capped with hydrogen and face each other across a gap.", "check_against_measurements": {"summary": "Barriers for holes were compared with 18 photoemission values from three groups, mostly of simple oxides on GaN. A change of insulator within one group's values was 0.63 eV off, against 1.03 eV for predicting no change, but among the metal oxides alone it was hardly better than predicting no change. Barriers for electrons failed the same check (1.6 eV off, no better than no change), and oxynitrides, the interface's own dipole and the other properties are unchecked.", "properties": {"barrier for holes": {"bar": "missed, with an error in a change of 0.63 eV, where 0.5 was allowed and predicting no change gives 1.03", "least_change_taken_as_resolved": "0.65 eV"}}, "failed": {"barrier for electrons": "an error in a change of 1.63 eV, against a bar of 0.50 and 1.60 for predicting no change"}}, "known_limit": "Against 12 measured cases on GaN and SiC, ten of this method's conduction edges were within about 0.8 eV, as often high as low. MgO's was about 3 eV too low, and that of an oxide of Al and Ti 1.5 eV too high. So a change in the barrier for electrons between insulators was no better than predicting none.", "caveats": ["By our own rule, a cell is partly crystallised if its cations' strongest Bragg peak is over half a perfect crystal's. Glassy ones have 0.15 to 0.4 of it, and some lie between.", "The hybrid's gaps of these glasses can miss those of real films by about 2 eV either way. Silica's is 9.9 eV against a measured 8.9 (Afanas'ev and Stesmans, 2000), and MgO's barriers on GaN are 2.3 eV for holes and 0.1 for electrons, against a measured 1.2 and 2.8 (Supardan and colleagues, 2019)."], "quench_ps": 14.1, "partly_crystallised": false, "strongest_bragg_peak_of_the_cations": 0.28, "barriers_ev": {"electrons": -0.089, "holes": 1.368}, "r2scan_gap_at_one_k_point_ev": 2.0, "largest_force_left_ev_angstrom": 0.082, "structure_from_learned_potential": {"lattice_angstrom": [[9.567, 5.524, 0.0], [-9.567, 5.524, 0.0], [0.0, 0.0, 46.17]], "sites_fractional": [["Ga", 0.004, 0.5031, 0.6087], ["Ga", 0.17, 0.8364, 0.6079], ["Ga", 0.003, 0.004, 0.6071], ["Ga", 0.1696, 0.3369, 0.6076], ["Ga", 0.3396, 0.6704, 0.6098], ["Ga", 0.3374, 0.169, 0.6068], ["Ga", 0.5028, 0.5027, 0.6091], ["Ga", 0.6705, 0.8383, 0.6076], ["Ga", 0.5025, 0.0023, 0.607], ["Ga", 0.6703, 0.3384, 0.607], ["Ga", 0.8355, 0.6694, 0.6069], ["Ga", 0.8357, 0.1709, 0.6056], ["N", 0.1704, 0.6672, 0.5949], ["N", 0.3369, 0.0024, 0.5931], ["N", 0.172, 0.1716, 0.5937], ["N", 0.3372, 0.5031, 0.5943], ["N", 0.5036, 0.8368, 0.5937], ["N", 0.5038, 0.3369, 0.5935], ["N", 0.6692, 0.6708, 0.5944], ["N", 0.8349, 0.0038, 0.593], ["N", 0.6675, 0.1704, 0.5935], ["N", 0.8378, 0.5025, 0.5937], ["N", 0.002, 0.8354, 0.5938], ["N", 0.0024, 0.3376, 0.5934], ["Ga", 0.1675, 0.6665, 0.5523], ["Ga", 0.3337, 0.0002, 0.5514], ["Ga", 0.1675, 0.1676, 0.5516], ["Ga", 0.3342, 0.5008, 0.5522], ["Ga", 0.5001, 0.8333, 0.5517], ["Ga", 0.5005, 0.3341, 0.5516], ["Ga", 0.6666, 0.667, 0.5519], ["Ga", 0.8332, 0.0, 0.5512], ["Ga", 0.6663, 0.167, 0.5513], ["Ga", 0.8343, 0.5001, 0.5515], ["Ga", 0.0005, 0.8336, 0.5517], ["Ga", 0.0006, 0.3344, 0.5514], ["N", 0.0, 0.5, 0.5376], ["N", 0.1667, 0.8333, 0.5376], ["N", 0.0, 0.0, 0.5376], ["N", 0.1667, 0.3333, 0.5376], ["N", 0.3333, 0.6667, 0.5376], ["N", 0.3333, 0.1667, 0.5376], ["N", 0.5, 0.5, 0.5376], ["N", 0.6667, 0.8333, 0.5376], ["N", 0.5, 0.0, 0.5376], ["N", 0.6667, 0.3333, 0.5376], ["N", 0.8333, 0.6667, 0.5376], ["N", 0.8333, 0.1667, 0.5376], ["Ga", 0.0, 0.5, 0.4952], ["Ga", 0.1667, 0.8333, 0.4952], ["Ga", 0.0, 0.0, 0.4952], ["Ga", 0.1667, 0.3333, 0.4952], ["Ga", 0.3333, 0.6667, 0.4952], ["Ga", 0.3333, 0.1667, 0.4952], ["Ga", 0.5, 0.5, 0.4952], ["Ga", 0.6667, 0.8333, 0.4952], ["Ga", 0.5, 0.0, 0.4952], ["Ga", 0.6667, 0.3333, 0.4952], ["Ga", 0.8333, 0.6667, 0.4952], ["Ga", 0.8333, 0.1667, 0.4952], ["N", 0.1667, 0.6667, 0.4813], ["N", 0.3333, 1.0, 0.4813], ["N", 0.1667, 0.1667, 0.4813], ["N", 0.3333, 0.5, 0.4813], ["N", 0.5, 0.8333, 0.4813], ["N", 0.5, 0.3333, 0.4813], ["N", 0.6667, 0.6667, 0.4813], ["N", 0.8333, 1.0, 0.4813], ["N", 0.6667, 0.1667, 0.4813], ["N", 0.8333, 0.5, 0.4813], ["N", 0.0, 0.8333, 0.4813], ["N", 1.0, 0.3333, 0.4813], ["Ga", 0.1667, 0.6667, 0.4389], ["Ga", 0.3333, 1.0, 0.4389], ["Ga", 0.1667, 0.1667, 0.4389], ["Ga", 0.3333, 0.5, 0.4389], ["Ga", 0.5, 0.8333, 0.4389], ["Ga", 0.5, 0.3333, 0.4389], ["Ga", 0.6667, 0.6667, 0.4389], ["Ga", 0.8333, 1.0, 0.4389], ["Ga", 0.6667, 0.1667, 0.4389], ["Ga", 0.8333, 0.5, 0.4389], ["Ga", 0.0, 0.8333, 0.4389], ["Ga", 1.0, 0.3333, 0.4389], ["N", 0.0, 0.5, 0.4251], ["N", 0.1667, 0.8333, 0.4251], ["N", 0.0, 0.0, 0.4251], ["N", 0.1667, 0.3333, 0.4251], ["N", 0.3333, 0.6667, 0.4251], ["N", 0.3333, 0.1667, 0.4251], ["N", 0.5, 0.5, 0.4251], ["N", 0.6667, 0.8333, 0.4251], ["N", 0.5, 0.0, 0.4251], ["N", 0.6667, 0.3333, 0.4251], ["N", 0.8333, 0.6667, 0.4251], ["N", 0.8333, 0.1667, 0.4251], ["Ga", 0.0, 0.5, 0.3827], ["Ga", 0.1667, 0.8333, 0.3827], ["Ga", 0.0, 0.0, 0.3827], ["Ga", 0.1667, 0.3333, 0.3827], ["Ga", 0.3333, 0.6667, 0.3827], ["Ga", 0.3333, 0.1667, 0.3827], ["Ga", 0.5, 0.5, 0.3827], ["Ga", 0.6667, 0.8333, 0.3827], ["Ga", 0.5, 0.0, 0.3827], ["Ga", 0.6667, 0.3333, 0.3827], ["Ga", 0.8333, 0.6667, 0.3827], ["Ga", 0.8333, 0.1667, 0.3827], ["N", 0.1667, 0.6667, 0.3688], ["N", 0.3333, 1.0, 0.3688], ["N", 0.1667, 0.1667, 0.3688], ["N", 0.3333, 0.5, 0.3688], ["N", 0.5, 0.8333, 0.3688], ["N", 0.5, 0.3333, 0.3688], ["N", 0.6667, 0.6667, 0.3688], ["N", 0.8333, 1.0, 0.3688], ["N", 0.6667, 0.1667, 0.3688], ["N", 0.8333, 0.5, 0.3688], ["N", 0.0, 0.8333, 0.3688], ["N", 1.0, 0.3333, 0.3688], ["H", 0.3333, 1.0, 0.3467], ["H", 0.1667, 0.1667, 0.3467], ["H", 0.3333, 0.5, 0.3467], ["H", 0.5, 0.8333, 0.3467], ["H", 0.6667, 0.6667, 0.3467], ["H", 0.6667, 0.1667, 0.3467], ["H", 0.8333, 0.5, 0.3467], ["H", 0.0, 0.8333, 0.3467], ["H", 1.0, 0.3333, 0.3467], ["Ga", 0.9969, 0.4966, 0.0012], ["Ga", 0.1645, 0.8344, 0.0013], ["Ga", 0.9936, 0.9953, 0.0004], ["Ga", 0.1621, 0.3335, 0.9969], ["Ga", 0.3329, 0.6673, 0.0003], ["Ga", 0.3317, 0.166, 0.9981], ["Ga", 0.4968, 0.498, 0.9981], ["Ga", 0.6616, 0.8317, 0.0017], ["Ga", 0.4951, 0.9976, 0.0004], ["Ga", 0.6651, 0.3334, 0.0002], ["Ga", 0.8327, 0.6644, 0.0021], ["Ga", 0.8317, 0.1665, 0.0008], ["N", 0.1637, 0.6661, 0.0136], ["N", 0.3296, 0.0018, 0.0145], ["N", 0.1634, 0.1651, 0.0117], ["N", 0.331, 0.4965, 0.0131], ["N", 0.4979, 0.8333, 0.0153], ["N", 0.4966, 0.3327, 0.013], ["N", 0.6633, 0.6633, 0.0133], ["N", 0.829, 0.9979, 0.0146], ["N", 0.6644, 0.167, 0.0136], ["N", 0.8306, 0.4974, 0.0152], ["N", 0.9972, 0.8319, 0.0153], ["N", 0.9991, 0.3316, 0.0145], ["Ga", 0.1666, 0.6667, 0.056], ["Ga", 0.3332, 0.0009, 0.0562], ["Ga", 0.1668, 0.1671, 0.0549], ["Ga", 0.3329, 0.4989, 0.0553], ["Ga", 0.4996, 0.8335, 0.0566], ["Ga", 0.4993, 0.3333, 0.0555], ["Ga", 0.6657, 0.6656, 0.056], ["Ga", 0.833, 0.9999, 0.0564], ["Ga", 0.6665, 0.1668, 0.0559], ["Ga", 0.833, 0.4993, 0.0567], ["Ga", 0.0, 0.8335, 0.0568], ["Ga", 0.0007, 0.3329, 0.0561], ["N", 0.0, 0.5, 0.0701], ["N", 0.1667, 0.8333, 0.0701], ["N", 0.0, 0.0, 0.0701], ["N", 0.1667, 0.3333, 0.0701], ["N", 0.3333, 0.6667, 0.0701], ["N", 0.3333, 0.1667, 0.0701], ["N", 0.5, 0.5, 0.0701], ["N", 0.6667, 0.8333, 0.0701], ["N", 0.5, 0.0, 0.0701], ["N", 0.6667, 0.3333, 0.0701], ["N", 0.8333, 0.6667, 0.0701], ["N", 0.8333, 0.1667, 0.0701], ["Ga", 0.0, 0.5, 0.1125], ["Ga", 0.1667, 0.8333, 0.1125], ["Ga", 0.0, 0.0, 0.1125], ["Ga", 0.1667, 0.3333, 0.1125], ["Ga", 0.3333, 0.6667, 0.1125], ["Ga", 0.3333, 0.1667, 0.1125], ["Ga", 0.5, 0.5, 0.1125], ["Ga", 0.6667, 0.8333, 0.1125], ["Ga", 0.5, 0.0, 0.1125], ["Ga", 0.6667, 0.3333, 0.1125], ["Ga", 0.8333, 0.6667, 0.1125], ["Ga", 0.8333, 0.1667, 0.1125], ["N", 0.1667, 0.6667, 0.1264], ["N", 0.3333, 1.0, 0.1264], ["N", 0.1667, 0.1667, 0.1264], ["N", 0.3333, 0.5, 0.1264], ["N", 0.5, 0.8333, 0.1264], ["N", 0.5, 0.3333, 0.1264], ["N", 0.6667, 0.6667, 0.1264], ["N", 0.8333, 1.0, 0.1264], ["N", 0.6667, 0.1667, 0.1264], ["N", 0.8333, 0.5, 0.1264], ["N", 0.0, 0.8333, 0.1264], ["N", 1.0, 0.3333, 0.1264], ["Ga", 0.1667, 0.6667, 0.1688], ["Ga", 0.3333, 1.0, 0.1688], ["Ga", 0.1667, 0.1667, 0.1688], ["Ga", 0.3333, 0.5, 0.1688], ["Ga", 0.5, 0.8333, 0.1688], ["Ga", 0.5, 0.3333, 0.1688], ["Ga", 0.6667, 0.6667, 0.1688], ["Ga", 0.8333, 1.0, 0.1688], ["Ga", 0.6667, 0.1667, 0.1688], ["Ga", 0.8333, 0.5, 0.1688], ["Ga", 0.0, 0.8333, 0.1688], ["Ga", 1.0, 0.3333, 0.1688], ["N", 0.0, 0.5, 0.1826], ["N", 0.1667, 0.8333, 0.1826], ["N", 0.0, 0.0, 0.1826], ["N", 0.1667, 0.3333, 0.1826], ["N", 0.3333, 0.6667, 0.1826], ["N", 0.3333, 0.1667, 0.1826], ["N", 0.5, 0.5, 0.1826], ["N", 0.6667, 0.8333, 0.1826], ["N", 0.5, 0.0, 0.1826], ["N", 0.6667, 0.3333, 0.1826], ["N", 0.8333, 0.6667, 0.1826], ["N", 0.8333, 0.1667, 0.1826], ["Ga", 0.0, 0.5, 0.225], ["Ga", 0.1667, 0.8333, 0.225], ["Ga", 0.0, 0.0, 0.225], ["Ga", 0.1667, 0.3333, 0.225], ["Ga", 0.3333, 0.6667, 0.225], ["Ga", 0.3333, 0.1667, 0.225], ["Ga", 0.5, 0.5, 0.225], ["Ga", 0.6667, 0.8333, 0.225], ["Ga", 0.5, 0.0, 0.225], ["Ga", 0.6667, 0.3333, 0.225], ["Ga", 0.8333, 0.6667, 0.225], ["Ga", 0.8333, 0.1667, 0.225], ["N", 0.1667, 0.6667, 0.2389], ["N", 0.3333, 1.0, 0.2389], ["N", 0.1667, 0.1667, 0.2389], ["N", 0.3333, 0.5, 0.2389], ["N", 0.5, 0.8333, 0.2389], ["N", 0.5, 0.3333, 0.2389], ["N", 0.6667, 0.6667, 0.2389], ["N", 0.8333, 1.0, 0.2389], ["N", 0.6667, 0.1667, 0.2389], ["N", 0.8333, 0.5, 0.2389], ["N", 0.0, 0.8333, 0.2389], ["N", 1.0, 0.3333, 0.2389], ["H", 0.3333, 1.0, 0.261], ["H", 0.1667, 0.1667, 0.261], ["H", 0.3333, 0.5, 0.261], ["H", 0.5, 0.8333, 0.261], ["H", 0.6667, 0.6667, 0.261], ["H", 0.6667, 0.1667, 0.261], ["H", 0.8333, 0.5, 0.261], ["H", 0.0, 0.8333, 0.261], ["H", 1.0, 0.3333, 0.261], ["O", 0.1568, 0.462, 0.7046], ["Ta", 0.005, 0.8578, 0.7182], ["O", 0.6032, 0.7621, 0.904], ["O", 0.9393, 0.1101, 0.9125], ["O", 0.1094, 0.5958, 0.7482], ["O", 0.5003, 0.5016, 0.9563], ["O", 0.1794, 0.1127, 0.8324], ["O", 0.185, 0.999, 0.6978], ["O", 0.6799, 0.341, 0.6486], ["O", 0.9921, 0.282, 0.7563], ["O", 0.3709, 0.0597, 0.7374], ["O", 0.6893, 0.4491, 0.9092], ["O", 0.5697, 0.5906, 0.7605], ["Sn", 0.504, 0.3377, 0.9325], ["O", 0.5052, 0.9693, 0.8605], ["Ta", 0.8463, 0.4973, 0.9362], ["O", 0.3018, 0.4676, 0.8477], ["O", 0.9905, 0.6909, 0.6967], ["Sn", 0.5052, 0.3437, 0.671], ["O", 0.1402, 0.8264, 0.7467], ["O", 0.2045, 0.2027, 0.8895], ["Ta", 0.9887, 0.8253, 0.9362], ["O", 0.6572, 0.0255, 0.9138], ["O", 0.1272, 0.6057, 0.8639], ["Ta", 0.038, 0.3574, 0.6758], ["Ta", 0.6093, 0.1132, 0.8867], ["Sn", 0.3262, 0.9935, 0.67], ["O", 0.7817, 0.2187, 0.8686], ["O", 0.3707, 0.68, 0.6485], ["O", 0.6707, 0.6239, 0.8581], ["O", 0.5483, 0.7863, 0.7939], ["Sn", 0.2852, 0.8036, 0.8692], ["Sn", 0.5237, 0.1194, 0.764], ["O", 0.8201, 0.473, 0.8573], ["Sn", 0.4112, 0.3969, 0.7835], ["O", 0.9897, 0.4936, 0.6506], ["O", 0.3588, 0.6469, 0.7438], ["Ta", 0.0153, 0.6751, 0.7756], ["O", 0.5405, 0.3335, 0.7605], ["Sn", 0.5106, 0.8237, 0.6732], ["O", 0.9475, 0.9461, 0.9619], ["Ta", 0.7394, 0.7954, 0.8744], ["O", 0.8431, 0.3448, 0.6915], ["Sn", 0.4748, 0.6635, 0.9373], ["O", 0.0236, 0.8298, 0.7964], ["O", 0.6993, 0.4841, 0.7008], ["O", 0.1574, 0.8656, 0.9617], ["Sn", 0.7002, 0.5187, 0.7452], ["O", 0.3534, 0.1745, 0.9571], ["Ta", 0.6888, 0.1836, 0.6745], ["O", 0.4633, 0.0426, 0.8051], ["Sn", 0.0931, 0.031, 0.7915], ["O", 0.8879, 0.3785, 0.9124], ["O", 0.5705, 0.7643, 0.7092], ["Ta", 0.837, 0.1213, 0.7708], ["O", 0.6835, 0.0242, 0.6905], ["O", 0.271, 0.3275, 0.7503], ["O", 0.4806, 0.9052, 0.7526], ["O", 0.1551, 0.3372, 0.9576], ["Sn", 0.8557, 0.0084, 0.6704], ["O", 0.0822, 0.3654, 0.8905], ["O", 0.2579, 0.9618, 0.8561], ["O", 0.5208, 0.4966, 0.6479], ["Ta", 0.8665, 0.5417, 0.6743], ["Sn", 0.337, 0.9871, 0.9366], ["O", 0.3725, 0.3184, 0.7009], ["Sn", 0.206, 0.5503, 0.8243], ["O", 0.3597, 0.8535, 0.6945], ["O", 0.6712, 0.37, 0.9604], ["O", 0.9767, 0.1838, 0.6926], ["O", 0.6469, 0.8194, 0.9612], ["O", 0.0119, 0.3808, 0.832], ["Sn", 0.3811, 0.145, 0.8277], ["O", 0.9486, 0.0785, 0.7958], ["O", 0.4792, 0.9925, 0.9621], ["Ta", 0.5647, 0.772, 0.7498], ["O", 0.1845, 0.8452, 0.6465], ["Sn", 0.996, 0.2918, 0.9322], ["O", 0.7182, 0.1934, 0.7553], ["O", 0.5128, 0.0077, 0.6483], ["O", 0.3388, 0.6734, 0.9617], ["O", 0.5361, 0.2229, 0.8584], ["O", 0.8262, 0.18, 0.646], ["Sn", 0.7872, 0.9749, 0.9364], ["O", 0.8395, 0.1526, 0.9613], ["O", 0.8648, 0.6591, 0.9626], ["O", 0.7128, 0.0717, 0.8046], ["O", 0.8339, 0.5169, 0.7744], ["Sn", 0.2758, 0.1671, 0.7286], ["O", 0.1497, 0.3567, 0.6464], ["Sn", 0.6201, 0.4287, 0.8646], ["O", 0.1112, 0.6395, 0.8037], ["O", 0.0797, 0.0279, 0.7455], ["O", 0.4928, 0.1577, 0.913], ["O", 0.8481, 0.8329, 0.9134], ["O", 0.1477, 0.9527, 0.9123], ["Ta", 0.9438, 0.4094, 0.8664], ["O", 0.3625, 0.7521, 0.8341], ["O", 0.8773, 0.8836, 0.6985], ["O", 0.8365, 0.6391, 0.6464], ["Ta", 0.271, 0.3958, 0.8842], ["O", 0.0024, 0.0236, 0.6453], ["O", 0.3052, 0.1626, 0.7858], ["Ta", 0.564, 0.9135, 0.8216], ["O", 0.5217, 0.1709, 0.6894], ["O", 0.4566, 0.4, 0.8933], ["Sn", 0.2889, 0.7843, 0.7346], ["O", 0.9277, 0.8892, 0.861], ["O", 0.9683, 0.6635, 0.9153], ["Sn", 0.119, 0.0187, 0.8721], ["O", 0.336, 0.8451, 0.9096], ["O", 0.3648, 0.1693, 0.6467], ["O", 0.678, 0.8824, 0.8478], ["O", 0.746, 0.9437, 0.7518], ["O", 0.3314, 0.5441, 0.9096], ["O", 0.4806, 0.3655, 0.8226], ["O", 0.8697, 0.7217, 0.7441], ["Sn", 0.1773, 0.4513, 0.7486], ["O", 0.963, 0.4622, 0.9622], ["O", 0.6819, 0.8621, 0.6482], ["O", 0.2705, 0.4773, 0.7905]]}, "structure_after_r2scan": {"lattice_angstrom": [[9.567, 5.524, 0.0], [-9.567, 5.524, 0.0], [0.0, 0.0, 46.17]], "sites_fractional": [["Ga", 0.0027, 0.5005, 0.6084], ["Ga", 0.1689, 0.834, 0.6075], ["Ga", 0.0014, 0.0008, 0.607], ["Ga", 0.1683, 0.3346, 0.6073], ["Ga", 0.3381, 0.6676, 0.6093], ["Ga", 0.3362, 0.1664, 0.6067], ["Ga", 0.5016, 0.4997, 0.6091], ["Ga", 0.6691, 0.8354, 0.6072], ["Ga", 0.5009, 0.9993, 0.607], ["Ga", 0.6691, 0.3354, 0.607], ["Ga", 0.8347, 0.6667, 0.6068], ["Ga", 0.8343, 0.1684, 0.6057], ["N", 0.1691, 0.665, 0.5948], ["N", 0.3361, 0.0004, 0.5931], ["N", 0.1703, 0.1687, 0.5939], ["N", 0.3362, 0.5005, 0.5943], ["N", 0.5025, 0.8345, 0.5936], ["N", 0.5031, 0.3343, 0.5936], ["N", 0.6681, 0.668, 0.5944], ["N", 0.8338, 0.0017, 0.593], ["N", 0.6664, 0.1678, 0.5937], ["N", 0.8365, 0.4997, 0.5937], ["N", 0.0009, 0.8328, 0.5936], ["N", 0.0009, 0.335, 0.5934], ["Ga", 0.1672, 0.6662, 0.5522], ["Ga", 0.3337, 0.0, 0.5513], ["Ga", 0.1673, 0.1673, 0.5516], ["Ga", 0.3341, 0.5004, 0.5521], ["Ga", 0.5, 0.8332, 0.5516], ["Ga", 0.5004, 0.3338, 0.5516], ["Ga", 0.6665, 0.6666, 0.5518], ["Ga", 0.8332, 0.9999, 0.5512], ["Ga", 0.6661, 0.1667, 0.5513], ["Ga", 0.8341, 0.4998, 0.5514], ["Ga", 0.0003, 0.8332, 0.5515], ["Ga", 0.0005, 0.3342, 0.5513], ["N", 0.0, 0.5, 0.5376], ["N", 0.1667, 0.8333, 0.5376], ["N", 0.0, 0.0, 0.5376], ["N", 0.1667, 0.3333, 0.5376], ["N", 0.3333, 0.6667, 0.5376], ["N", 0.3333, 0.1667, 0.5376], ["N", 0.5, 0.5, 0.5376], ["N", 0.6667, 0.8333, 0.5376], ["N", 0.5, 0.0, 0.5376], ["N", 0.6667, 0.3333, 0.5376], ["N", 0.8333, 0.6667, 0.5376], ["N", 0.8333, 0.1667, 0.5376], ["Ga", 0.0, 0.5, 0.4952], ["Ga", 0.1667, 0.8333, 0.4952], ["Ga", 0.0, 0.0, 0.4952], ["Ga", 0.1667, 0.3333, 0.4952], ["Ga", 0.3333, 0.6667, 0.4952], ["Ga", 0.3333, 0.1667, 0.4952], ["Ga", 0.5, 0.5, 0.4952], ["Ga", 0.6667, 0.8333, 0.4952], ["Ga", 0.5, 0.0, 0.4952], ["Ga", 0.6667, 0.3333, 0.4952], ["Ga", 0.8333, 0.6667, 0.4952], ["Ga", 0.8333, 0.1667, 0.4952], ["N", 0.1667, 0.6667, 0.4813], ["N", 0.3333, 1.0, 0.4813], ["N", 0.1667, 0.1667, 0.4813], ["N", 0.3333, 0.5, 0.4813], ["N", 0.5, 0.8333, 0.4813], ["N", 0.5, 0.3333, 0.4813], ["N", 0.6667, 0.6667, 0.4813], ["N", 0.8333, 1.0, 0.4813], ["N", 0.6667, 0.1667, 0.4813], ["N", 0.8333, 0.5, 0.4813], ["N", 0.0, 0.8333, 0.4813], ["N", 1.0, 0.3333, 0.4813], ["Ga", 0.1667, 0.6667, 0.4389], ["Ga", 0.3333, 1.0, 0.4389], ["Ga", 0.1667, 0.1667, 0.4389], ["Ga", 0.3333, 0.5, 0.4389], ["Ga", 0.5, 0.8333, 0.4389], ["Ga", 0.5, 0.3333, 0.4389], ["Ga", 0.6667, 0.6667, 0.4389], ["Ga", 0.8333, 1.0, 0.4389], ["Ga", 0.6667, 0.1667, 0.4389], ["Ga", 0.8333, 0.5, 0.4389], ["Ga", 0.0, 0.8333, 0.4389], ["Ga", 1.0, 0.3333, 0.4389], ["N", 0.0, 0.5, 0.4251], ["N", 0.1667, 0.8333, 0.4251], ["N", 0.0, 0.0, 0.4251], ["N", 0.1667, 0.3333, 0.4251], ["N", 0.3333, 0.6667, 0.4251], ["N", 0.3333, 0.1667, 0.4251], ["N", 0.5, 0.5, 0.4251], ["N", 0.6667, 0.8333, 0.4251], ["N", 0.5, 0.0, 0.4251], ["N", 0.6667, 0.3333, 0.4251], ["N", 0.8333, 0.6667, 0.4251], ["N", 0.8333, 0.1667, 0.4251], ["Ga", 0.0, 0.5, 0.3827], ["Ga", 0.1667, 0.8333, 0.3827], ["Ga", 0.0, 0.0, 0.3827], ["Ga", 0.1667, 0.3333, 0.3827], ["Ga", 0.3333, 0.6667, 0.3827], ["Ga", 0.3333, 0.1667, 0.3827], ["Ga", 0.5, 0.5, 0.3827], ["Ga", 0.6667, 0.8333, 0.3827], ["Ga", 0.5, 0.0, 0.3827], ["Ga", 0.6667, 0.3333, 0.3827], ["Ga", 0.8333, 0.6667, 0.3827], ["Ga", 0.8333, 0.1667, 0.3827], ["N", 0.1667, 0.6667, 0.3688], ["N", 0.3333, 1.0, 0.3688], ["N", 0.1667, 0.1667, 0.3688], ["N", 0.3333, 0.5, 0.3688], ["N", 0.5, 0.8333, 0.3688], ["N", 0.5, 0.3333, 0.3688], ["N", 0.6667, 0.6667, 0.3688], ["N", 0.8333, 1.0, 0.3688], ["N", 0.6667, 0.1667, 0.3688], ["N", 0.8333, 0.5, 0.3688], ["N", 0.0, 0.8333, 0.3688], ["N", 1.0, 0.3333, 0.3688], ["H", 0.3333, 1.0, 0.3467], ["H", 0.1667, 0.1667, 0.3467], ["H", 0.3333, 0.5, 0.3467], ["H", 0.5, 0.8333, 0.3467], ["H", 0.6667, 0.6667, 0.3467], ["H", 0.6667, 0.1667, 0.3467], ["H", 0.8333, 0.5, 0.3467], ["H", 0.0, 0.8333, 0.3467], ["H", 1.0, 0.3333, 0.3467], ["Ga", 0.9983, 0.4977, 0.0014], ["Ga", 0.1652, 0.8352, 0.0012], ["Ga", 0.9949, 0.9965, 0.0008], ["Ga", 0.1633, 0.3342, 0.9977], ["Ga", 0.3339, 0.6685, 1.0], ["Ga", 0.3327, 0.1673, 0.9986], ["Ga", 0.4979, 0.4986, 0.9988], ["Ga", 0.6624, 0.8322, 0.0012], ["Ga", 0.4959, 0.9983, 0.0002], ["Ga", 0.6666, 0.3348, 0.0005], ["Ga", 0.8339, 0.6654, 0.0023], ["Ga", 0.8324, 0.1674, 0.0007], ["N", 0.1653, 0.6673, 0.0134], ["N", 0.3305, 0.0024, 0.0144], ["N", 0.1646, 0.166, 0.0121], ["N", 0.3323, 0.4981, 0.0131], ["N", 0.4992, 0.8343, 0.015], ["N", 0.498, 0.3335, 0.0131], ["N", 0.6647, 0.6645, 0.0133], ["N", 0.8297, 0.9987, 0.0143], ["N", 0.6651, 0.1676, 0.0135], ["N", 0.8321, 0.4987, 0.0152], ["N", 0.9984, 0.8329, 0.0152], ["N", 0.9995, 0.3322, 0.0145], ["Ga", 0.1668, 0.6669, 0.056], ["Ga", 0.3332, 0.0009, 0.0562], ["Ga", 0.1669, 0.1672, 0.0552], ["Ga", 0.333, 0.4994, 0.0555], ["Ga", 0.4998, 0.8336, 0.0565], ["Ga", 0.4994, 0.3334, 0.0558], ["Ga", 0.6659, 0.666, 0.0561], ["Ga", 0.8328, 0.9999, 0.0564], ["Ga", 0.6665, 0.1667, 0.0559], ["Ga", 0.8332, 0.4995, 0.0568], ["Ga", 0.0002, 0.8336, 0.0569], ["Ga", 0.0005, 0.333, 0.0563], ["N", 0.0, 0.5, 0.0701], ["N", 0.1667, 0.8333, 0.0701], ["N", 0.0, 0.0, 0.0701], ["N", 0.1667, 0.3333, 0.0701], ["N", 0.3333, 0.6667, 0.0701], ["N", 0.3333, 0.1667, 0.0701], ["N", 0.5, 0.5, 0.0701], ["N", 0.6667, 0.8333, 0.0701], ["N", 0.5, 0.0, 0.0701], ["N", 0.6667, 0.3333, 0.0701], ["N", 0.8333, 0.6667, 0.0701], ["N", 0.8333, 0.1667, 0.0701], ["Ga", 0.0, 0.5, 0.1125], ["Ga", 0.1667, 0.8333, 0.1125], ["Ga", 0.0, 0.0, 0.1125], ["Ga", 0.1667, 0.3333, 0.1125], ["Ga", 0.3333, 0.6667, 0.1125], ["Ga", 0.3333, 0.1667, 0.1125], ["Ga", 0.5, 0.5, 0.1125], ["Ga", 0.6667, 0.8333, 0.1125], ["Ga", 0.5, 0.0, 0.1125], ["Ga", 0.6667, 0.3333, 0.1125], ["Ga", 0.8333, 0.6667, 0.1125], ["Ga", 0.8333, 0.1667, 0.1125], ["N", 0.1667, 0.6667, 0.1264], ["N", 0.3333, 1.0, 0.1264], ["N", 0.1667, 0.1667, 0.1264], ["N", 0.3333, 0.5, 0.1264], ["N", 0.5, 0.8333, 0.1264], ["N", 0.5, 0.3333, 0.1264], ["N", 0.6667, 0.6667, 0.1264], ["N", 0.8333, 1.0, 0.1264], ["N", 0.6667, 0.1667, 0.1264], ["N", 0.8333, 0.5, 0.1264], ["N", 0.0, 0.8333, 0.1264], ["N", 1.0, 0.3333, 0.1264], ["Ga", 0.1667, 0.6667, 0.1688], ["Ga", 0.3333, 1.0, 0.1688], ["Ga", 0.1667, 0.1667, 0.1688], ["Ga", 0.3333, 0.5, 0.1688], ["Ga", 0.5, 0.8333, 0.1688], ["Ga", 0.5, 0.3333, 0.1688], ["Ga", 0.6667, 0.6667, 0.1688], ["Ga", 0.8333, 1.0, 0.1688], ["Ga", 0.6667, 0.1667, 0.1688], ["Ga", 0.8333, 0.5, 0.1688], ["Ga", 0.0, 0.8333, 0.1688], ["Ga", 1.0, 0.3333, 0.1688], ["N", 0.0, 0.5, 0.1826], ["N", 0.1667, 0.8333, 0.1826], ["N", 0.0, 0.0, 0.1826], ["N", 0.1667, 0.3333, 0.1826], ["N", 0.3333, 0.6667, 0.1826], ["N", 0.3333, 0.1667, 0.1826], ["N", 0.5, 0.5, 0.1826], ["N", 0.6667, 0.8333, 0.1826], ["N", 0.5, 0.0, 0.1826], ["N", 0.6667, 0.3333, 0.1826], ["N", 0.8333, 0.6667, 0.1826], ["N", 0.8333, 0.1667, 0.1826], ["Ga", 0.0, 0.5, 0.225], ["Ga", 0.1667, 0.8333, 0.225], ["Ga", 0.0, 0.0, 0.225], ["Ga", 0.1667, 0.3333, 0.225], ["Ga", 0.3333, 0.6667, 0.225], ["Ga", 0.3333, 0.1667, 0.225], ["Ga", 0.5, 0.5, 0.225], ["Ga", 0.6667, 0.8333, 0.225], ["Ga", 0.5, 0.0, 0.225], ["Ga", 0.6667, 0.3333, 0.225], ["Ga", 0.8333, 0.6667, 0.225], ["Ga", 0.8333, 0.1667, 0.225], ["N", 0.1667, 0.6667, 0.2389], ["N", 0.3333, 1.0, 0.2389], ["N", 0.1667, 0.1667, 0.2389], ["N", 0.3333, 0.5, 0.2389], ["N", 0.5, 0.8333, 0.2389], ["N", 0.5, 0.3333, 0.2389], ["N", 0.6667, 0.6667, 0.2389], ["N", 0.8333, 1.0, 0.2389], ["N", 0.6667, 0.1667, 0.2389], ["N", 0.8333, 0.5, 0.2389], ["N", 0.0, 0.8333, 0.2389], ["N", 1.0, 0.3333, 0.2389], ["H", 0.3333, 1.0, 0.261], ["H", 0.1667, 0.1667, 0.261], ["H", 0.3333, 0.5, 0.261], ["H", 0.5, 0.8333, 0.261], ["H", 0.6667, 0.6667, 0.261], ["H", 0.6667, 0.1667, 0.261], ["H", 0.8333, 0.5, 0.261], ["H", 0.0, 0.8333, 0.261], ["H", 1.0, 0.3333, 0.261], ["O", 0.1496, 0.4512, 0.7047], ["Ta", 0.999, 0.8476, 0.718], ["O", 0.5916, 0.7357, 0.902], ["O", 0.9484, 0.1152, 0.9132], ["O", 0.0983, 0.585, 0.7476], ["O", 0.503, 0.5008, 0.9569], ["O", 0.1721, 0.1072, 0.8317], ["O", 0.1775, 0.9909, 0.6974], ["O", 0.6772, 0.3353, 0.6488], ["O", 0.9843, 0.2731, 0.7565], ["O", 0.3647, 0.0535, 0.7363], ["O", 0.6937, 0.449, 0.9092], ["O", 0.5623, 0.5822, 0.7597], ["Sn", 0.5092, 0.3401, 0.9332], ["O", 0.5016, 0.964, 0.8579], ["Ta", 0.8503, 0.5007, 0.9364], ["O", 0.3072, 0.4716, 0.8484], ["O", 0.9882, 0.6843, 0.6961], ["Sn", 0.5027, 0.3388, 0.6711], ["O", 0.1343, 0.818, 0.7469], ["O", 0.2148, 0.2015, 0.8881], ["Ta", 0.9874, 0.8267, 0.936], ["O", 0.6567, 0.0067, 0.9123], ["O", 0.1233, 0.601, 0.8645], ["Ta", 0.0327, 0.3478, 0.6755], ["Ta", 0.5935, 0.0931, 0.8878], ["Sn", 0.3225, 0.9888, 0.67], ["O", 0.7692, 0.2103, 0.8712], ["O", 0.3665, 0.6737, 0.648], ["O", 0.6765, 0.6161, 0.8567], ["O", 0.5371, 0.7746, 0.793], ["Sn", 0.2797, 0.7992, 0.8678], ["Sn", 0.5161, 0.1089, 0.7632], ["O", 0.8148, 0.4614, 0.8561], ["Sn", 0.4023, 0.3869, 0.7831], ["O", 0.985, 0.4858, 0.6503], ["O", 0.3487, 0.6371, 0.7438], ["Ta", 0.0073, 0.663, 0.7756], ["O", 0.5338, 0.3253, 0.7601], ["Sn", 0.5046, 0.8176, 0.6727], ["O", 0.9507, 0.9493, 0.962], ["Ta", 0.7334, 0.7847, 0.8738], ["O", 0.841, 0.3384, 0.6916], ["Sn", 0.4765, 0.659, 0.9376], ["O", 0.0174, 0.8195, 0.796], ["O", 0.6951, 0.4759, 0.7008], ["O", 0.1571, 0.8641, 0.9612], ["Sn", 0.6928, 0.5096, 0.7451], ["O", 0.355, 0.1773, 0.9573], ["Ta", 0.6858, 0.1768, 0.6749], ["O", 0.4557, 0.0378, 0.8041], ["Sn", 0.0846, 0.0201, 0.7912], ["O", 0.8981, 0.3857, 0.9125], ["O", 0.5586, 0.7529, 0.7087], ["Ta", 0.828, 0.1107, 0.7702], ["O", 0.6785, 0.0152, 0.6902], ["O", 0.2649, 0.3219, 0.7494], ["O", 0.4706, 0.8955, 0.7518], ["O", 0.1575, 0.3371, 0.9583], ["Sn", 0.8501, 0.9977, 0.6705], ["O", 0.0821, 0.3577, 0.8896], ["O", 0.2467, 0.9525, 0.8546], ["O", 0.5166, 0.4903, 0.6479], ["Ta", 0.8623, 0.5343, 0.6739], ["Sn", 0.336, 0.9915, 0.937], ["O", 0.3676, 0.308, 0.7007], ["Sn", 0.2003, 0.541, 0.8248], ["O", 0.3513, 0.8444, 0.6942], ["O", 0.675, 0.372, 0.9606], ["O", 0.9716, 0.1736, 0.6924], ["O", 0.6502, 0.8195, 0.9604], ["O", 0.0091, 0.3694, 0.833], ["Sn", 0.375, 0.1392, 0.8272], ["O", 0.9363, 0.0622, 0.795], ["O", 0.4773, 0.9909, 0.9619], ["Ta", 0.556, 0.7623, 0.7493], ["O", 0.1828, 0.8423, 0.6461], ["Sn", 0.0024, 0.2968, 0.9326], ["O", 0.7097, 0.1815, 0.7535], ["O", 0.5088, 0.0008, 0.6483], ["O", 0.3433, 0.6781, 0.9613], ["O", 0.5247, 0.2132, 0.8591], ["O", 0.8241, 0.1753, 0.6462], ["Sn", 0.7954, 0.9791, 0.9369], ["O", 0.8401, 0.156, 0.9609], ["O", 0.8669, 0.6611, 0.9625], ["O", 0.7058, 0.0652, 0.8039], ["O", 0.8253, 0.5054, 0.7744], ["Sn", 0.2667, 0.1582, 0.7285], ["O", 0.1449, 0.3481, 0.6462], ["Sn", 0.6181, 0.4202, 0.8652], ["O", 0.0997, 0.6223, 0.8035], ["O", 0.0713, 0.0182, 0.7452], ["O", 0.4999, 0.1611, 0.9145], ["O", 0.8442, 0.8347, 0.9135], ["O", 0.1467, 0.9522, 0.9121], ["Ta", 0.9348, 0.3957, 0.8667], ["O", 0.354, 0.746, 0.8327], ["O", 0.8692, 0.8716, 0.6985], ["O", 0.8333, 0.6325, 0.6462], ["Ta", 0.2723, 0.394, 0.8845], ["O", 0.9943, 0.0083, 0.6454], ["O", 0.295, 0.1546, 0.7848], ["Ta", 0.5585, 0.904, 0.8208], ["O", 0.5186, 0.1638, 0.6893], ["O", 0.4602, 0.4018, 0.8943], ["Sn", 0.2794, 0.7734, 0.734], ["O", 0.9237, 0.8859, 0.861], ["O", 0.9667, 0.6663, 0.9147], ["Sn", 0.1146, 0.0163, 0.8717], ["O", 0.3633, 0.8799, 0.9056], ["O", 0.363, 0.1649, 0.6466], ["O", 0.6695, 0.8681, 0.8467], ["O", 0.7363, 0.9334, 0.751], ["O", 0.3242, 0.535, 0.9115], ["O", 0.4737, 0.3567, 0.8217], ["O", 0.8644, 0.7099, 0.7439], ["Sn", 0.169, 0.4425, 0.7488], ["O", 0.9685, 0.4667, 0.9621], ["O", 0.6767, 0.8551, 0.6479], ["O", 0.2615, 0.4657, 0.7907]]}, "definitions": "The barrier for holes is the channel's valence edge less the insulator's, and that for electrons is the insulator's conduction edge less the channel's. By our own rule, the glass's valence edge passes over one filled level for every 20 anions, which in oxides usually puts it 0.2 to 0.7 eV under the highest, and with nitrogen can put it further. Its conduction edge passes over up to as many empty levels that are spread over fewer than ten atoms.", "run_times": ["r²SCAN and HSE06 on the channel's crystal (4 atoms): 11 s on 16 vCPUs (Intel Xeon).", "melt, quench and vibrations of the glass with PET-MAD, 6 runs (112 atoms): 1,865 to 2,452 s each on 4 vCPUs (AMD EPYC).", "r²SCAN relaxation of the glass in the DFT code, 6 runs (112 atoms): 153 to 952 s each on 16 vCPUs (AMD EPYC, Intel Xeon).", "levels of the glass in the DFT code, once with HSE06 and twice with dielectric-dependent PBE0, 6 runs (112 atoms): 381 to 1,181 s each on 16 vCPUs (AMD EPYC, Intel Xeon).", "melt and quench of the insulator on the channel with PET-MAD, 10 runs (289 atoms): 786 to 1,802 s each on 16 vCPUs (AMD EPYC, Intel Xeon).", "r²SCAN relaxation of the stack in the DFT code, 10 runs (379 atoms): 416 to 886 s each on 16 vCPUs (AMD EPYC, Intel Xeon)."]}